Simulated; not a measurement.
{"formula": "AgGaO2", "space_group": "R-3m", "property": "cell", "units": {"volume": "Å³ per atom", "a": "Å", "c": "Å"}, "notes": ["A calculated cell leaves out zero-point and thermal expansion, unless its method names them.", "The starting structure is a calculated one from the Open Quantum Materials Database, with 4 atoms in the primitive cell.", "A method without structure_from relaxed the crystal itself. Its time sums all of its runs on this crystal, with any search of magnetic orders. A method with structure_from starts from that ground state, whose runs its time leaves out, and so does one with relaxed_again_from, which then relaxes the crystal by its own method. Runs on elements and free atoms, which many crystals share, are mostly left out too. Machines differ, so like runs' times can differ severalfold. K-points are counted before symmetry."], "calculated": {"the local density approximation": [{"method": "LDA", "program": "our DFT code", "values": {"volume": 11.49, "a": 2.949, "c": 18.317}, "vCPU_hours": 0.057, "longest_run": "Our DFT code, LDA single point (8 atoms, 196 k-points, spin-polarised, light settings): 9 s on 4 vCPUs (Intel Xeon)"}], "GGAs": [{"method": "AM05", "program": "VASP 6.6.1", "values": {"volume": 11.98, "a": 2.992, "c": 18.54}}, {"method": "BLYP", "program": "our DFT code", "values": {"volume": 12.97, "a": 3.078, "c": 18.975}, "vCPU_hours": 0.058, "longest_run": "Our DFT code, BLYP single point (8 atoms, 128 k-points, spin-polarised, light settings): 8 s on 4 vCPUs (Intel Xeon)"}, {"method": "PBE", "program": "our DFT code", "values": {"volume": 12.48, "a": 3.034, "c": 18.78}, "vCPU_hours": 0.048, "longest_run": "Our DFT code, PBE single point (8 atoms, 128 k-points, spin-polarised, light settings): 8 s on 4 vCPUs (Intel Xeon)"}, {"method": "PBEsol", "program": "our DFT code", "values": {"volume": 11.91, "a": 2.985, "c": 18.521}, "vCPU_hours": 0.053, "longest_run": "Our DFT code, PBEsol single point (8 atoms, 196 k-points, spin-polarised, light settings): 9 s on 4 vCPUs (Intel Xeon)"}, {"method": "revPBE", "program": "our DFT code", "values": {"volume": 12.78, "a": 3.06, "c": 18.917}, "vCPU_hours": 0.049, "longest_run": "Our DFT code, revPBE single point (8 atoms, 128 k-points, spin-polarised, light settings): 9 s on 4 vCPUs (Intel Xeon)"}, {"method": "RPBE", "program": "our DFT code", "values": {"volume": 12.9, "a": 3.07, "c": 18.973}, "vCPU_hours": 0.052, "longest_run": "Our DFT code, RPBE relaxation (4 atoms, 400 k-points, 6 steps): 8 s on 4 vCPUs (Intel Xeon)"}, {"method": "PBEsol, at 300 K with vibrations, on the crystal relaxed again in that", "program": "Our DFT code; the learned potential PET-OMAD; the learned potential PET-MAD; the learned potential PET-OMat", "relaxed_again_from": "r²SCAN", "calculation": "quasi-harmonic phonons", "notes": ["Learned potentials only chose its wavevectors and screened its stability."], "values": {"volume": 12.06}, "details": {"volume": "and 11.91 without them"}, "vCPU_hours": 2.2, "longest_run": "Our DFT code, PBEsol single point (16 atoms, 280 k-points): 41 s on 16 vCPUs (AMD EPYC)"}], "GGAs with dispersion forces": [{"method": "BEEF-vdW", "program": "VASP 6.6.1", "values": {"volume": 12.76, "a": 3.055, "c": 18.94}}, {"method": "optB86b-vdW", "program": "VASP 6.6.1", "values": {"volume": 12.18, "a": 3.006, "c": 18.681}}, {"method": "optB88-vdW", "program": "VASP 6.6.1", "values": {"volume": 12.35, "a": 3.021, "c": 18.748}}, {"method": "PBE+D3", "program": "our DFT code", "values": {"volume": 12.17, "a": 3.003, "c": 18.688}, "vCPU_hours": 0.05, "longest_run": "Our DFT code, PBE+D3 single point with band energies (4 atoms, 400 k-points, bands at 267 k-points): 8 s on 4 vCPUs (Intel Xeon)"}, {"method": "rev-vdW-DF2", "program": "VASP 6.6.1", "values": {"volume": 12.23, "a": 3.012, "c": 18.69}}, {"method": "revPBE+D3", "program": "our DFT code", "values": {"volume": 12.14, "a": 2.997, "c": 18.732}, "vCPU_hours": 0.059, "longest_run": "Our DFT code, revPBE+D3 single point (8 atoms, 196 k-points, spin-polarised, light settings): 9 s on 4 vCPUs (Intel Xeon)"}, {"method": "rVV10", "program": "VASP 6.6.1", "values": {"volume": 12.65, "a": 3.047, "c": 18.88}}, {"method": "vdW-DF-cx", "program": "VASP 6.6.1", "values": {"volume": 12.03, "a": 2.992, "c": 18.613}}, {"method": "vdW-DF2", "program": "VASP 6.6.1", "values": {"volume": 13.35, "a": 3.106, "c": 19.174}}, {"method": "vdW-DF3-opt2", "program": "VASP 6.6.1", "values": {"volume": 12.17, "a": 3.007, "c": 18.659}}], "meta-GGAs": [{"method": "LAK", "program": "VASP 6.6.1", "values": {"volume": 12.52, "a": 3.034, "c": 18.854}}, {"method": "MS2", "program": "VASP 6.6.1", "values": {"volume": 11.96, "a": 2.983, "c": 18.619}}, {"method": "revTPSS", "program": "VASP 6.6.1", "values": {"volume": 12.09, "a": 2.993, "c": 18.7}}, {"method": "r²SCAN", "program": "our DFT code", "values": {"volume": 11.97, "a": 2.984, "c": 18.626}, "vCPU_hours": 0.043, "longest_run": "Our DFT code, r²SCAN single point (8 atoms, 100 k-points, spin-polarised, light settings): 6 s on 4 vCPUs (Intel Xeon 6975P-C)"}, {"method": "r²SCAN", "program": "VASP 6.6.1", "values": {"volume": 12.02, "a": 2.989, "c": 18.633}}, {"method": "r²SCAN+D3", "program": "our DFT code", "values": {"volume": 11.84, "a": 2.971, "c": 18.585}, "vCPU_hours": 0.054, "longest_run": "Our DFT code, r²SCAN+D3 single point with band energies (4 atoms, 256 k-points, bands at 150 k-points): 8 s on 4 vCPUs (Intel Xeon)"}, {"method": "r²SCAN+D4", "program": "our DFT code", "values": {"volume": 11.84, "a": 2.972, "c": 18.586}, "vCPU_hours": 0.06, "longest_run": "Our DFT code, r²SCAN+D4 relaxation (4 atoms, 256 k-points, 6 steps): 8 s on 4 vCPUs (Intel Xeon)"}, {"method": "r²SCAN+rVV10", "program": "our DFT code", "values": {"volume": 11.84, "a": 2.971, "c": 18.587}, "vCPU_hours": 0.042, "longest_run": "Our DFT code, r²SCAN+rVV10 single point (8 atoms, 100 k-points, spin-polarised, light settings): 7 s on 4 vCPUs (Intel Xeon Platinum 8375C)"}, {"method": "SCAN", "program": "VASP 6.6.1", "values": {"volume": 11.94, "a": 2.985, "c": 18.577}}, {"method": "r²SCAN, at 300 K with vibrations", "program": "Our DFT code; the learned potential PET-OMAD; the learned potential PET-MAD; the learned potential PET-OMat", "structure_from": "r²SCAN", "calculation": "quasi-harmonic phonons", "notes": ["Learned potentials only chose its wavevectors and screened its stability."], "values": {"volume": 12.11}, "details": {"volume": "and 11.97 without them"}, "vCPU_hours": 1.2, "longest_run": "Our DFT code, r²SCAN single point (16 atoms, 120 k-points): 18 s on 16 vCPUs (AMD EPYC)"}], "hybrid functionals": [{"method": "B3LYP", "program": "our DFT code", "values": {"volume": 12.45, "a": 3.035, "c": 18.734}, "vCPU_hours": 0.14, "longest_run": "Our DFT code, B3LYP single point (4 atoms, 432 k-points): 11 s on 16 vCPUs (Intel Xeon)"}, {"method": "HSE06", "program": "our DFT code", "values": {"volume": 12.03, "a": 2.997, "c": 18.561}, "vCPU_hours": 0.1, "longest_run": "Our DFT code, HSE06 relaxation (4 atoms, 100 k-points, 5 steps): 7 s on 16 vCPUs (AMD EPYC)"}, {"method": "HSE06+D3", "program": "our DFT code", "values": {"volume": 11.7, "a": 2.964, "c": 18.457}, "vCPU_hours": 0.14, "longest_run": "Our DFT code, HSE06+D3 relaxation (4 atoms, 100 k-points, 5 steps): 10 s on 16 vCPUs (Intel Xeon)"}, {"method": "HSEsol", "program": "our DFT code", "values": {"volume": 11.66, "a": 2.965, "c": 18.383}, "vCPU_hours": 0.18, "longest_run": "Our DFT code, HSEsol relaxation (4 atoms, 100 k-points, 5 steps): 19 s on 16 vCPUs (AMD EPYC)"}, {"method": "PBE0", "program": "our DFT code", "values": {"volume": 12.02, "a": 2.997, "c": 18.555}, "vCPU_hours": 0.13, "longest_run": "Our DFT code, PBE0 single point (4 atoms, 432 k-points): 9 s on 16 vCPUs (Intel Xeon)"}, {"method": "r²SCAN0", "program": "our DFT code", "values": {"volume": 11.76, "a": 2.968, "c": 18.495}, "vCPU_hours": 0.21, "longest_run": "Our DFT code, r²SCAN0 relaxation (4 atoms, 100 k-points, 5 steps): 28 s on 16 vCPUs (Intel Xeon)"}, {"method": "r²SCANh", "program": "our DFT code", "values": {"volume": 11.88, "a": 2.977, "c": 18.568}, "vCPU_hours": 0.13, "longest_run": "Our DFT code, r²SCAN single point with band energies (4 atoms, 256 k-points, bands at 150 k-points): 13 s on 4 vCPUs (AMD EPYC 7R43)"}], "quantum Monte Carlo and coupled clusters": [{"method": "AFQMC", "program": "Our DFT code; VASP 6.6.1", "structure_from": "r²SCAN", "calculation": "AFQMC on the volume", "qualified_as": {"volume": "in a supercell of 12 atoms, carried to the infinite crystal by the RPA"}, "uncertainty_of_the_calculation": {"volume": 0.25}, "notes": ["Our DFT code calculated the energy by auxiliary-field quantum Monte Carlo (AFQMC) at 10.83, 11.97 and 13.23 Å³ per atom, in a supercell of 12 atoms at one k-point, with a basis made from PBEsol's orbitals. VASP carried it to the infinite crystal by the random-phase approximation (RPA) on Hartree–Fock orbitals. The cell's shape changes as it does under a slight pressure in r²SCAN. At each volume, r²SCAN relaxed the atoms."], "values": {"volume": 12.06}}]}, "without_a_value": [{"methods": ["OFR2 in VASP"], "why": "Our set-up doesn't run it."}]}